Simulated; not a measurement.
{"formula": "KOsCl6", "space_group": "R-3", "property": "orbital make-up of the electronic states", "method": {"name": "r²SCAN+rVV10, with Löwdin's projections of the states", "program": "our DFT code", "known_error": "In our tests on 61 crystals, our DFT code and VASP agreed within 0.05 eV on a centre and 1 point on a share nine times in ten, but another choice of orbitals often changes a share by 10 to 60% of itself, and typically moves a centre by 0.1 eV, or by 0.3 for an early metal's d and 0.7 for a metal's p."}, "notes": ["Our DFT code projects the states on free atoms' orbitals, made orthogonal by Löwdin's method, and our own script averages over energy, so counts and shares are approximate.", "A shell's centre is the mean energy of the middle 80% of its filled states, over all its element's atoms, and its marks are the means around their 10% and 90% points. Its count includes its share of the bonds, so a formally empty shell has one too.", "Energies are from the valence-band top, and states are counted down to −12 eV, or −17 for K 3p and Cl 3p. A shell may have gaps between its marks, so its centre is a mean and needn't be a level. Weight in a distant band can pull a mark far out, and the centre too.", "The shares of the highest filled and the lowest empty state are means over any states that are degenerate with them. Those within 0.3 eV can differ, since a flatter band nearby can outweigh that state.", "The rest of the states lies in shells that aren't named, such as most elements' outer s, or in no orbital, as between the atoms. Most metals' empty p shells aren't projected on, so their neighbours' counts and shares take in part of that weight.", "These states are calculated without spin–orbit coupling, which would split Os 5d.", "The remaining notes are on the crystal's structure and ground state.", "Without a U, the gap in r²SCAN+rVV10 of a compound with moments on an open d shell can be several times too narrow.", "With spin–orbit coupling a gap in r²SCAN+rVV10 is usually too narrow, so it needn't be nearer the real one than the gap without.", "The magnetic orders were compared without spin–orbit coupling, which is strong on Os, and can change which is lowest.", "r²SCAN+rVV10 can choose the wrong magnetic order, or give one to a crystal that really has none."], "caution": "The crystal's structure or ground state is in some doubt; see the notes after the results.", "values": {"filled_shells": {"K 3p": {"electrons_per_atom": 6.0, "centre_eV": -12.05, "lower_mark_eV": -12.1, "upper_mark_eV": -12.0}, "Os 5d": {"electrons_per_atom": 5.8, "centre_eV": -3.69, "lower_mark_eV": -5.0, "upper_mark_eV": -0.3}, "Cl 3p": {"electrons_per_atom": 5.3, "centre_eV": -2.13, "lower_mark_eV": -4.7, "upper_mark_eV": -0.5}}, "shares_within_0.3_eV_of_the_valence_band_top_percent": {"Cl 3p": 66, "Os 5d": 32, "the rest": 1}, "shares_within_0.3_eV_of_the_conduction_band_bottom_percent": {"Os 5d": 61, "Cl 3p": 37, "the rest": 2}, "shares_of_the_highest_filled_state_percent": {"Cl 3p": 71, "Os 5d": 29, "the rest": 1}, "shares_of_the_lowest_empty_state_percent": {"Os 5d": 64, "Cl 3p": 32, "the rest": 4}}, "structure": {"cell": {"a": 9.184, "c": 8.189}, "sites": [["K", "3a", 0, 0, 0], ["Os", "3b", 0, 0, 0.5], ["Cl", "18f", 0.0539, 0.2253, 0.6643]], "relaxed_in": "r²SCAN+rVV10", "starting_structure": "a calculated one, made by putting other elements into a structure from the Materials Project or the Crystallography Open Database and relaxing it with the learned potential PET-OMat"}, "ground_state": {"method": "r²SCAN+rVV10", "program": "our DFT code", "energy_above_hull_meV_per_atom": 10, "magnetic_order": "antiferromagnetic"}, "notes_on_the_results": {"notes": ["The highest energy at which K 3p holds most of the states is −11.98 eV, and the next band begins 6.60 eV above that.", "The remaining notes are on the crystal's structure and ground state.", "The crystal's strongest bonds, judged by their lengths, formed chains before its relaxation, and now form a three-dimensional network.", "The crystal lies 10 meV per atom above another structure of this formula, one from our own calculations in space group C2/c."]}, "run_times": {"this_property": ["Our DFT code, r²SCAN+rVV10 single point with density of states (16 atoms, 4×4×4 k-mesh, 8×8×8 k-mesh for the density of states, spin-polarised): 22 s on 16 vCPUs (AMD EPYC)."]}}